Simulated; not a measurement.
{"formula": "GaSb", "space_group": "F-43m", "property": "a dopant's or impurity's charge states, levels and formation energy", "of": {"defect": "P on Ga's site"}, "series": ["Guests on Ga's site in GaSb (F-43m)", "P on Ga's site in different crystals"], "results": {"r²SCAN+rVV10": {"method": {"name": "r²SCAN+rVV10 supercell at one k-point, searched from several starting structures in PBEsol, corrected for its size, and set against HSE06's band edges, with the energies of the states that are stable or nearly so from a larger supercell of 128 atoms at four k-points", "program": "VASP 6.6.1 for the supercells and the alignment of the band edges, and our DFT code for the host's permittivities, gap in HSE06 and competing phases, with our own scripts for the search, the relaxations and the size correction", "known_error": "As it's run here, against 16 measured levels of s and p elements on a site (12 in Si or Ge), this method was 0.09 eV off on average, or 7% of the gap (34% at worst), where guessing mid-gap is 31% off. That passed our mark. It gave no value for 2 more. The tests of the method as it's run here weren't blind: the calculation, and our rules for which values count, were refined after results on those cases had been seen, though nothing was fitted to them. Formation energies were checked only for 8 interstitial 3d metals in Si, and were 0.43 eV (16%) from measured ones on average, and mostly too low.", "formation_energies": "They are VASP's, all shifted by under 0.01 eV, which is our DFT code's difference from it on single points at a charge of +1, each with its own elements. That is because VASP's PAW files here are lighter."}, "values": {"host_band_gap_in_HSE06_eV": 0.88, "stable_charges": [2, 1, 0], "transition_levels": [{"charges": "+2/+1", "above_valence_band_eV": 0.16, "below_conduction_band_eV": 0.72}, {"charges": "+1/0", "above_valence_band_eV": 0.51, "below_conduction_band_eV": 0.37}], "formation_energy_with_fermi_level_at_valence_band_top_eV": {"+2": 1.73, "+1": 1.89, "0": 2.4, "-1": 3.5, "-2": 4.51}, "formation_energy_with_fermi_level_in_mid_gap_eV": 2.33, "growth_for_these_energies": {"favours_the_defect": "most", "chemical_potentials_from_elements_at_0_K_eV": {"P": -0.61, "Ga": -0.42}, "in_equilibrium_with": ["elemental Sb", "solid GaP from the Materials Project"]}, "unpaired_electrons": {"+2": 0, "+1": 1, "0": 0}, "capture_of_a_carrier": {"check_of_the_relaxation_energy": {"method": "r²SCAN+rVV10 in VASP, on its own structures, corrected for each cell's size", "in_the_first_supercell_at_one_k_point_eV": 0.13, "in_128_atoms_with_four_k_points_eV": 0.07, "note": "If the defect's level is nearly degenerate, those four can hide a real Jahn–Teller distortion, and that cell's value may itself be too low."}, "doubt": "In r²SCAN+rVV10 a larger supercell with four k-points makes the relaxation energy 46% lower. If the defect's level is nearly degenerate, those four can hide a real Jahn–Teller distortion, and that cell's value may itself be too low. Neither cell's value is known to be right. This capture's own is the first cell's, so it and the distance, Huang–Rhys factor, barrier and emission that go with it can't be trusted. The zero-phonon line doesn't depend on it.", "charge_before": 0, "captures": "hole", "zero_phonon_line_eV": 0.51, "relaxation_energy_eV": 0.13, "mean_phonon_energy_meV": 19, "huang_rhys_factor": null, "classical_barrier_to_nonradiative_capture_eV": null, "emission_peak_if_radiative_eV": null, "emission_width_at_300_K_eV": null}}, "bader_charges": {"method": "Bader's partition of r²SCAN+rVV10's density in our DFT code, on VASP's structures and spins, in units of e. They are usually much smaller than formal charges.", "by_the_cell's_charge": {"+2": {"guest": -0.53, "atom_that_it_replaces": 0.37, "nearest_neighbours": [{"element": "Sb", "count": 4, "mean_charge": -0.04, "in_the_perfect_crystal": -0.37}]}, "+1": {"guest": -0.46, "atom_that_it_replaces": 0.37, "nearest_neighbours": [{"element": "Sb", "count": 4, "mean_charge": -0.11, "in_the_perfect_crystal": -0.37}]}, "0": {"guest": -0.39, "atom_that_it_replaces": 0.37, "nearest_neighbours": [{"element": "Sb", "count": 4, "mean_charge": -0.18, "in_the_perfect_crystal": -0.37}]}}}, "second_code": {"method": "Our DFT code repeated the stable states in r²SCAN+rVV10 as single points on VASP's structures and spins, with its own PAW files and its own energies of the elements. It then searched each for a lower electronic state, with the spin free and the atoms held. The structures, the band edges, any change in a larger supercell and any hydrogen-like estimate are taken from the first calculation, so those aren't checked.", "levels_above_valence_band": {"(+2/+1)": {"VASP_eV": 0.16, "dft_eV": 0.17, "difference_as_percent_of_the_gap": 1.5}, "(+1/0)": {"VASP_eV": 0.51, "dft_eV": 0.52, "difference_as_percent_of_the_gap": 0.7}}, "formation_energy_from_the_elements_in_mid_gap": {"VASP_eV": 2.14, "dft_eV": 2.13, "difference_as_percent": -0.1}, "search_by_charge": {"+2": "It found no state more than 0.05 eV lower.", "+1": "It found no state more than 0.05 eV lower.", "0": "It found no state more than 0.05 eV lower."}}, "g0w0": {"method": "Our DFT code ran G₀W₀ from r²SCAN, without spin–orbit coupling, on the host's own cell, with a k-mesh of 4×4×4, and on the defect's closed shells, with the supercell's 54 sites and one k-point. A closed shell's quasiparticle gives the level with the atoms held, and our own code corrects that for the cell's size, taking its charge as a point. VASP's energy of the relaxation that follows is added where an electron leaves, and subtracted where one arrives. A level that takes several electrons at once is the mean of its steps. These levels weren't converged in the cell's size or checked against measurements, and a d or f level can depend strongly on the functional from which G₀W₀ starts.", "host's_gap_eV": 0.86, "levels": {"(+2/+1)": {"r²SCAN+rVV10's_level_as_percent_of_HSE06's_gap": 18, "G₀W₀'s_level_above_its_valence_band_eV": 0.2, "as_percent_of_its_gap": 23, "steps": [{"from_charge": 2, "to_charge": 1, "G₀W₀'s_level_with_the_atoms_held_eV": 0.19, "r²SCAN+rVV10's_relaxation_energy_eV": 0.12, "change_in_a_larger_supercell_eV": 0.13}]}, "(+1/0)": {"r²SCAN+rVV10's_level_as_percent_of_HSE06's_gap": 58, "G₀W₀'s_level_above_its_valence_band_eV": 0.54, "as_percent_of_its_gap": 62, "steps": [{"from_charge": 0, "to_charge": 1, "G₀W₀'s_level_with_the_atoms_held_eV": 0.3, "r²SCAN+rVV10's_relaxation_energy_eV": 0.13, "change_in_a_larger_supercell_eV": 0.11}]}}}}, "HSE06": {"method": {"name": "HSE06 supercell at one k-point, with the atoms relaxed from where r²SCAN+rVV10 left them after a search in PBEsol, and also from where the other hybrid did, and corrected for its size, with r²SCAN+rVV10's changes of energy in a larger supercell of 128 atoms at four k-points", "program": "Our DFT code, after the semilocal runs in VASP 6.6.1, with our own scripts for the search, the relaxations and the size correction", "known_error": "As it's run here, against 18 measured levels of s and p elements on a site (13 in Si or Ge), this method was 0.08 eV off on average, or 9% of the gap (36% at worst), and mostly too high, where guessing mid-gap is 32% off. That passed our mark. The tests of the method as it's run here weren't blind: the calculation, and our rules for which values count, were refined after results on those cases had been seen, though nothing was fitted to them."}, "values": {"host_band_gap_eV": 0.88, "stable_charges": [2, 1, 0], "transition_levels": [{"charges": "+2/+1", "above_valence_band_eV": 0.2, "below_conduction_band_eV": 0.68}, {"charges": "+1/0", "above_valence_band_eV": 0.51, "below_conduction_band_eV": 0.37}], "capture_of_a_carrier": {"check_of_the_relaxation_energy": {"method": "r²SCAN+rVV10 in VASP, on its own structures, corrected for each cell's size", "in_the_first_supercell_at_one_k_point_eV": 0.13, "in_128_atoms_with_four_k_points_eV": 0.07, "note": "If the defect's level is nearly degenerate, those four can hide a real Jahn–Teller distortion, and that cell's value may itself be too low."}, "doubt": "In r²SCAN+rVV10 a larger supercell with four k-points makes the relaxation energy 46% lower. If the defect's level is nearly degenerate, those four can hide a real Jahn–Teller distortion, and that cell's value may itself be too low. Neither cell's value is known to be right. This capture's own is the first cell's, so it and the distance, Huang–Rhys factor, barrier and emission that go with it can't be trusted. The zero-phonon line doesn't depend on it.", "charge_before": 0, "captures": "hole", "zero_phonon_line_eV": 0.51, "relaxation_energy_eV": 0.14, "mean_phonon_energy_meV": 20, "huang_rhys_factor": null, "classical_barrier_to_nonradiative_capture_eV": null, "emission_peak_if_radiative_eV": null, "emission_width_at_300_K_eV": null}}}, "DD-RSH-CAM": {"method": {"name": "DD-RSH-CAM supercell at one k-point, with the atoms relaxed from where r²SCAN+rVV10 left them after a search in PBEsol, and also from where the other hybrid did, and corrected for its size, with r²SCAN+rVV10's changes of energy in a larger supercell of 128 atoms at four k-points", "program": "Our DFT code, after the semilocal runs in VASP 6.6.1, with our own scripts for the search, the relaxations and the size correction", "known_error": "As it's run here, against 16 measured levels of s and p elements on a site (13 in Si or Ge), this method was 0.10 eV off on average, or 10% of the gap (42% at worst), and mostly too high, where guessing mid-gap is 31% off. That passed our mark. It gave no value for 2 more. The tests of the method as it's run here weren't blind: the calculation, and our rules for which values count, were refined after results on those cases had been seen, though nothing was fitted to them."}, "values": {"host_band_gap_eV": 1.01, "stable_charges": [2, 1, 0], "transition_levels": [{"charges": "+2/+1", "above_valence_band_eV": 0.15, "below_conduction_band_eV": 0.86}, {"charges": "+1/0", "above_valence_band_eV": 0.45, "below_conduction_band_eV": 0.56}], "capture_of_a_carrier": {"check_of_the_relaxation_energy": {"method": "r²SCAN+rVV10 in VASP, on its own structures, corrected for each cell's size", "in_the_first_supercell_at_one_k_point_eV": 0.13, "in_128_atoms_with_four_k_points_eV": 0.06, "note": "If the defect's level is nearly degenerate, those four can hide a real Jahn–Teller distortion, and that cell's value may itself be too low."}, "doubt": "In r²SCAN+rVV10 a larger supercell with four k-points makes the relaxation energy 54% lower. If the defect's level is nearly degenerate, those four can hide a real Jahn–Teller distortion, and that cell's value may itself be too low. Neither cell's value is known to be right. This capture's own is the first cell's, so it and the distance, Huang–Rhys factor, barrier and emission that go with it can't be trusted. The zero-phonon line doesn't depend on it.", "charge_before": 1, "captures": "electron", "zero_phonon_line_eV": 0.56, "relaxation_energy_eV": 0.12, "mean_phonon_energy_meV": 18, "huang_rhys_factor": null, "classical_barrier_to_nonradiative_capture_eV": null, "emission_peak_if_radiative_eV": null, "emission_width_at_300_K_eV": null}}}}, "formation_energy_from_the_elements_in_mid_gap": {"about": "The guest comes from its element at 0 K, and any atom that it replaces returns to its own, so no compound limits their chemical potentials. The Fermi level is in the middle of HSE06's gap, and each method has its own lowest charge there. The elements have r²SCAN's structures and magnetic orders in each method, but for weak moments and moves worth under 0.05 eV, and any change that r²SCAN found in a larger supercell is added in each. Unless it's noted otherwise, the r²SCAN and rev-vdW-DF2 values are VASP's, shifted by our DFT code's difference from it on single points in r²SCAN. The HSE06 value comes from the same code and supercells as its levels, with no dispersion forces. The rev-vdW-DF2 value comes from single points in VASP on r²SCAN's structures and spins, at each charge within 0.5 eV of the lowest in r²SCAN. HSE06's and rev-vdW-DF2's formation energies haven't been checked against measurements. The charge in mid-gap is +1 in r²SCAN+rVV10, +1 in HSE06, 0 in rev-vdW-DF2.", "r²SCAN+rVV10": {"program": "VASP, shifted towards our DFT code", "charge": 1, "energy_eV": 2.14}, "HSE06": {"program": "our DFT code", "charge": 1, "energy_eV": 2.27, "by_charge_with_fermi_level_at_valence_band_top_eV": {"+2": 1.63, "+1": 1.83, "0": 2.34}}, "rev-vdW-DF2": {"program": "VASP, shifted towards our DFT code", "charge": 0, "energy_eV": 1.85}, "agreement": {"on_the_sign": "they agree", "spread_eV": 0.42, "spread_as_percent_of_the_mean_size": 20}}, "explaining_quantities": {"about": "These are for the first supercell, and the charges that came out stable, except those whose energy is only an estimate. Each functional relaxes from the last one's structure, and stops once it's predicted to gain under 8 meV more (16 in r²SCAN, after its first step), so distances may be a few hundredths of an Å off its own minimum, or still the last one's. One k-point can split bonds that should be equal, by as much as 6% for a soft centre in a narrow gap, and so a splitting of that size doesn't show a real distortion. A guest's move off its site may be false too. Orbitals are Kohn–Sham ones at the supercell's one k-point, which misses the band edges, and count from that functional's own valence-band top with no correction for the cell's charge, so they aren't transition levels. The nearest atoms needn't all be bonded.", "host_band_edges_on_r²SCAN+rVV10's_structure_with_the_mean_potentials_aligned": {"r²SCAN+rVV10": {"valence_band_top_eV": 0.0, "conduction_band_bottom_eV": 0.5}, "HSE06": {"valence_band_top_eV": -0.2, "conduction_band_bottom_eV": 0.67}}, "host_static_permittivity_in_r²SCAN_principal_values": [16.3, 16.3, 16.3], "r²SCAN+rVV10": {"moments_and_shares": "within VASP's atomic spheres", "nearest_atoms_of_the_replaced_atom_Å": {"Sb": [2.64, 2.64, 2.64, 2.64]}, "by_charge": {"+2": {"no_atom_moved_in_this_functional": true, "nearest_atoms_Å": {"Sb": [2.63, 2.63, 2.63, 2.64]}, "guest_off_its_site_Å": 0.02, "largest_move_of_a_host_atom_Å": 0.07, "the_cell's_moment_μB": 0, "highest_filled_orbital": {"eV": -0.23, "percent_on_the_guest": 0}, "lowest_empty_orbital": {"eV": 0.17, "percent_on_the_guest": 19}}, "+1": {"no_atom_moved_in_this_functional": true, "nearest_atoms_Å": {"Sb": [2.63, 2.63, 2.68, 2.68]}, "guest_off_its_site_Å": 0.04, "largest_move_of_a_host_atom_Å": 0.08, "the_cell's_moment_μB": 1, "moment_on_the_guest_μB": 0.11, "highest_filled_orbital": {"eV": 0.02, "percent_on_the_guest": 19}, "lowest_empty_orbital": {"eV": 0.37, "percent_on_the_guest": 19}}, "0": {"no_atom_moved_in_this_functional": true, "nearest_atoms_Å": {"Sb": [2.62, 2.63, 2.7, 2.71]}, "largest_move_of_a_host_atom_Å": 0.21, "the_cell's_moment_μB": 0, "highest_filled_orbital": {"eV": 0.2, "percent_on_the_guest": 18}, "lowest_empty_orbital": {"eV": 1.08, "percent_on_the_guest": 9}}}}, "HSE06": {"moments_and_shares": "Hirshfeld's and Voronoi's, in our DFT code", "nearest_atoms_of_the_replaced_atom_Å": {"Sb": [2.64, 2.64, 2.64, 2.64]}, "by_charge": {"+2": {"no_atom_moved_in_this_functional": true, "nearest_atoms_Å": {"Sb": [2.63, 2.63, 2.63, 2.64]}, "guest_off_its_site_Å": 0.02, "largest_move_of_a_host_atom_Å": 0.07, "the_cell's_moment_μB": 0, "highest_filled_orbital": {"eV": -0.3, "percent_on_the_guest": 1}, "lowest_empty_orbital": {"eV": 0.55, "percent_on_the_guest": 14}}, "+1": {"no_atom_moved_in_this_functional": true, "nearest_atoms_Å": {"Sb": [2.63, 2.63, 2.68, 2.68]}, "guest_off_its_site_Å": 0.04, "largest_move_of_a_host_atom_Å": 0.08, "the_cell's_moment_μB": 1, "moment_on_the_guest_μB": 0.13, "highest_filled_orbital": {"eV": 0.11, "percent_on_the_guest": 15}, "lowest_empty_orbital": {"eV": 0.72, "percent_on_the_guest": 14}}, "0": {"no_atom_moved_in_this_functional": true, "nearest_atoms_Å": {"Sb": [2.62, 2.63, 2.7, 2.71]}, "largest_move_of_a_host_atom_Å": 0.21, "the_cell's_moment_μB": 0, "highest_filled_orbital": {"eV": 0.25, "percent_on_the_guest": 14}, "lowest_empty_orbital": {"eV": 1.49, "percent_on_the_guest": 12}}}}, "DD-RSH-CAM": {"moments_and_shares": "Hirshfeld's and Voronoi's, in our DFT code", "nearest_atoms_of_the_replaced_atom_Å": {"Sb": [2.64, 2.64, 2.64, 2.64]}, "by_charge": {"+2": {"nearest_atoms_Å": {"Sb": [2.61, 2.61, 2.62, 2.62]}, "guest_off_its_site_Å": 0.02, "largest_move_of_a_host_atom_Å": 0.07, "the_cell's_moment_μB": 0, "highest_filled_orbital": {"eV": -0.28, "percent_on_the_guest": 1}, "lowest_empty_orbital": {"eV": 0.49, "percent_on_the_guest": 14}}, "+1": {"nearest_atoms_Å": {"Sb": [2.61, 2.62, 2.67, 2.67]}, "guest_off_its_site_Å": 0.05, "largest_move_of_a_host_atom_Å": 0.08, "the_cell's_moment_μB": 1, "moment_on_the_guest_μB": 0.14, "highest_filled_orbital": {"eV": 0.07, "percent_on_the_guest": 14}, "lowest_empty_orbital": {"eV": 0.64, "percent_on_the_guest": 14}}, "0": {"no_atom_moved_in_this_functional": true, "nearest_atoms_Å": {"Sb": [2.62, 2.63, 2.7, 2.71]}, "largest_move_of_a_host_atom_Å": 0.21, "the_cell's_moment_μB": 0, "highest_filled_orbital": {"eV": 0.22, "percent_on_the_guest": 14}, "lowest_empty_orbital": {"eV": 1.47, "percent_on_the_guest": 13}}}}}, "structure": {"host": {"relaxed_in": "r²SCAN+rVV10", "relaxed_by": "our DFT code", "cell": {"a": 6.105}, "sites": [["Ga", "4a", 0, 0, 0], ["Sb", "4c", 0.25, 0.25, 0.25]], "starting_structure": "a calculated one from the Materials Project"}, "defect_in_r²SCAN+rVV10": {"supercell_vectors_Å": [[9.157, 0.0, -9.157], [0.0, 9.157, -9.157], [9.157, 9.157, 0.0]], "the_16_nearest_atoms_from_the_guest_by_charge_Å": {"+2": [["Sb", -1.52, -1.53, 1.51], ["Sb", 1.52, 1.51, 1.53], ["Sb", 1.51, -1.53, -1.52], ["Sb", -1.53, 1.5, -1.54], ["Ga", 3.06, 3.05, -0.05], ["Ga", -3.06, 3.05, 0.04], ["Ga", 3.06, 0.04, -3.06], ["Ga", -3.06, 0.04, 3.06], ["Ga", 0.05, 3.05, -3.07], ["Ga", -0.06, 3.06, 3.07], ["Ga", 0.06, -3.08, 3.06], ["Ga", 3.06, -0.08, 3.07], ["Ga", 3.06, -3.08, 0.06], ["Ga", -0.06, -3.08, -3.06], ["Ga", -3.06, -3.08, -0.07], ["Ga", -3.07, -0.08, -3.08]], "+1": [["Sb", 1.5, 1.55, 1.5], ["Sb", -1.49, 1.58, -1.49], ["Sb", -1.56, -1.48, 1.6], ["Sb", 1.61, -1.48, -1.56], ["Ga", 0.0, -3.01, -3.05], ["Ga", -3.05, -3.01, 0.0], ["Ga", -3.03, 0.01, -3.04], ["Ga", 0.03, -3.02, 3.08], ["Ga", 3.08, -3.02, 0.03], ["Ga", 3.06, 0.0, 3.06], ["Ga", -3.05, 3.1, 0.05], ["Ga", 0.06, 3.1, -3.05], ["Ga", 3.06, 3.09, -0.03], ["Ga", -0.03, 3.09, 3.07], ["Ga", 3.1, 0.08, -3.07], ["Ga", -3.07, 0.08, 3.1]], "0": [["Sb", -1.42, 1.7, -1.41], ["Sb", 1.47, 1.61, 1.46], ["Sb", -1.6, -1.32, 1.74], ["Sb", 1.75, -1.32, -1.59], ["Ga", 0.12, -2.86, -3.0], ["Ga", -3.01, -2.87, 0.11], ["Ga", -2.97, 0.17, -2.97], ["Ga", 0.0, -2.88, 3.12], ["Ga", 3.13, -2.89, 0.0], ["Ga", 3.06, 0.13, 3.05], ["Ga", 0.09, 3.21, -2.99], ["Ga", -3.0, 3.21, 0.1], ["Ga", 0.0, 3.17, 3.06], ["Ga", 3.07, 3.17, -0.01], ["Ga", 3.2, 0.2, -3.1], ["Ga", -3.1, 0.2, 3.19]]}}}, "notes": {"on all the methods": ["Charges from +2 to −4 were calculated, in a supercell of 54 atoms whose images lie 12.9 Å apart. There, at one mean-value k-point, away from Γ, VASP relaxed 92 defect structures with PBEsol, and then, with r²SCAN+rVV10, the best at each charge that the defect held. A relaxation stops, often at its first step in the second functional, once it is predicted to gain under 4 meV more in the first or 8 meV in the second (16 after its first step), and that gain is counted. One that runs out of steps may have up to 50 meV left. The size correction (after Kumagai and Oba) uses a static permittivity of 16.3. Across a direct gap of only 0.53 eV that permittivity may be too large, and so the correction too small. Of the structures in PBEsol, 52 began from random distortions, at charges of +2, +1, 0, −1 and −2, and two of these came to no usable end. Where PBEsol left other forms near the best there, the lowest few were relaxed in r²SCAN+rVV10 too. Last, nine in PBEsol began from the best structure of a nearby charge. That stage found no clearly lower state that is counted.", "That near the valence-band top, and at so high a charge, (+2/+1) may not lie in the gap at all, given the error of the correction for the cell's size.", "Only the nearest neighbours are listed, so longer bonds may be left out.", "Every value leaves out spin–orbit coupling, which in r²SCAN+rVV10 narrows the host's gap by 0.22 eV (42%).", "The host was relaxed with its symmetry kept. On a coarser k-mesh that both codes took, VASP's gap with the supercell's PAW files differs from our DFT code's in HSE06 by +0.007 eV (+0.8%), and in DD-RSH-CAM by +0.060 eV (+5.9%). The conduction-band bottom is set by our DFT code's gap, so depths below it from VASP's cells would change by as much against VASP's own.", "DD-RSH-CAM's share of exact exchange comes from the electronic permittivity in r²SCAN, and wasn't made self-consistent. Fitted to the screening in the random-phase approximation on r²SCAN's bands, its inverse range is 1.16 Å⁻¹.", "The search can still miss a lower structure. In 91 settled defects of a random sample, twelve further random starting structures at each charge that they held lowered the least energy at some Fermi level by over 0.1 eV in 11, in r²SCAN's first supercell. The median of those falls was 0.4 eV (17% of the gap), and the largest 1.9 eV. Counting unstable charges too, 27 of 424 states fell by over 0.1 eV. This record's values include no such further random structures.", "To scale any error here, 0.1 eV is 11% of this crystal's gap in HSE06. The tests and other runs of ours that the methods' notes cite mostly used earlier builds of the programs."], "on r²SCAN+rVV10": ["Aligned by the mean electrostatic potential, HSE06's valence-band top lies 0.20 eV below r²SCAN+rVV10's, and its conduction-band bottom 0.18 eV above r²SCAN+rVV10's, whose gap is 0.50 eV with the supercell's settings. Unless it is said below, a deep level stays put while those edges move, so its depth changes by that edge's shift.", "With r²SCAN+rVV10, VASP also relaxed the states that are stable or nearly so in a larger supercell, of 128 atoms whose images lie 17.3 Å apart, and corrected them likewise. That changed their energies by −0.04 eV at +2, +0.09 eV at +1, +0.20 eV at 0 and +0.23 eV at −1. In that cell they and the perfect crystal were last relaxed with four k-points in place of one, which by itself changed their energies by up to 0.07 eV. The results include those changes, while the structures and the relaxation that follows a capture are the first cell's. Any other charge takes the change of the nearest one that was repeated. Counting from the valence-band top, the first cell alone gave (+2/+1) at 0.02 eV; (+1/0) at 0.40 eV. A still larger cell might move (+2/+1), (+1/0) and the formation energy by up to as much again, either way.", "No negative state was found to be stable in the gap (though the crossing (0/−1) lies only 0.22 eV inside the conduction band).", "At a charge of +2, it has 4 Sb at 2.63 Å, where Ga had 4 Sb at 2.64 Å. At a charge of +1, with one unpaired electron and 68% of the atoms' spin on one P and three Sb, it has 4 Sb at 2.63 to 2.68 Å, where Ga had 4 Sb at 2.64 Å. At a charge of 0, it has 4 Sb at 2.62 to 2.71 Å, where Ga had 4 Sb at 2.64 Å.", "At a charge of −2 it or the atoms near it can rearrange, but the best such structure that was found misses being stable by 0.36 eV where it comes nearest: it has 3 Sb at 2.49 to 2.93 Å and 2 Ga at 2.94 Å, where Ga had 4 Sb at 2.64 Å (of which 2 Sb are now 3.25 to 4.06 Å away), and lies 2.1 Å off the site.", "At a charge of 0 the defect can capture a hole from the valence-band top, which frees 0.51 eV. The atoms then move, by 4.0 amu^½ Å in mass-weighted distance, and give 0.13 eV to phonons. By the forces that set off that motion, the phonons' mean energy is 19 meV. Any error in HSE06's gap passes into these energies. In our tests of an earlier version of this method in GaN, emission peaks were 0.15 to 0.9 eV too low, or 4 to 26% of its gap. In r²SCAN+rVV10 a larger supercell with four k-points makes the relaxation energy 46% lower. If the defect's level is nearly degenerate, those four can hide a real Jahn–Teller distortion, and that cell's value may itself be too low. Neither cell's value is known to be right. This capture's own is the first cell's, so it and the distance, Huang–Rhys factor, barrier and emission that go with it can't be trusted. The zero-phonon line doesn't depend on it.", "With the Fermi level at the valence-band top, the formation energy is 6.12 eV at a charge of −3 and 7.60 eV at −4. By these runs those charges are never stable, and in a larger cell the defect may not keep them.", "The level (+2/+1) lies inside r²SCAN's own valence band, and would leave the gap if it moved with that edge to HSE06's.", "The chemical potentials rest on energies at 0 K in r²SCAN+rVV10, by our DFT code, of the elements, the host and any competing phases, each relaxed within its symmetry and searched for lower magnetic states in small cells. Those phases were picked from lists of known and predicted crystals by earlier calculations and learned potentials' estimates, so one may have been missed. Unmeasured cells that seem to be only the host with a little of the guest weren't counted."], "on HSE06": ["Our DFT code then relaxed the perfect cell and nine of the defect's structures in HSE06, on the same lattice but without dispersion forces. The perfect cell's atoms hardly moved. The valence-band top is the perfect cell's highest level, moved by HSE06's step from its k-point to the true top, and the gap of 0.9 eV is HSE06's by our DFT code.", "At each structure's end our DFT code searched for a lower electronic state, with the net spin free. The atoms were held in that search, so it can miss a state that is lower only once they have moved. For the states that count it found none more than 0.03 eV lower.", "At a charge of −1 the defect was also relaxed from the structure and spin that it has in DD-RSH-CAM, which gave no clearly lower state that it holds tightly.", "With r²SCAN+rVV10, VASP also relaxed the states that are stable or nearly so in a larger supercell, of 128 atoms whose images lie 17.3 Å apart, and corrected them likewise. That changed their energies by −0.04 eV at +2, +0.09 eV at +1, +0.20 eV at 0 and +0.23 eV at −1. In that cell they and the perfect crystal were last relaxed with four k-points in place of one, which by itself changed their energies by up to 0.07 eV. HSE06 wasn't run in that cell, and its energies at those charges are given the same changes. A still larger cell might move a level by up to as much again, either way. Any other charge takes the change of the nearest one that was repeated.", "As the Fermi level rises through the gap, the defect's charge goes from +2 to +1, then 0. (+2/+1) lies 0.20 eV above the valence-band top and 0.68 eV below the conduction-band bottom. (+1/0) lies 0.51 eV above the valence-band top and 0.37 eV below the conduction-band bottom. No negative state was found to be stable in the gap (though the crossing (0/−1) lies only 0.23 eV inside the conduction band).", "Counting from the valence-band top, the study from r²SCAN+rVV10's energies, in the same gap, has (+2/+1) at 0.16 eV; (+1/0) at 0.51 eV.", "At a charge of +2, it has 4 Sb at 2.63 Å, where Ga had 4 Sb at 2.64 Å. At a charge of +1, with one unpaired electron and 59% of the atoms' spin on three Sb and one P, it has 4 Sb at 2.63 to 2.68 Å, where Ga had 4 Sb at 2.64 Å. At a charge of 0, it has 4 Sb at 2.62 to 2.71 Å, where Ga had 4 Sb at 2.64 Å.", "At a charge of −2 it can rearrange, but the best such structure that was found misses being stable by 0.42 eV where it comes nearest: it has 3 Sb at 2.47 to 2.95 Å and 2 Ga at 2.94 Å, where Ga had 4 Sb at 2.64 Å (of which 2 Sb are now 3.26 to 4.02 Å away), and lies 2.0 Å off the site.", "The defect's own relaxation in HSE06 gained 0.00 eV at +2, 0.00 eV at +1, 0.00 eV at 0, 0.07 eV at −1, 0.01 eV at −2, 0.02 eV at −3 and 0.04 eV at −4.", "At a charge of 0 the defect can capture a hole from the valence-band top, which frees 0.51 eV. The atoms then move, by 4.0 amu^½ Å in mass-weighted distance, and give 0.14 eV to phonons. By the forces that set off that motion, the phonons' mean energy is 20 meV. Any error in HSE06's gap passes into these energies. This hybrid's light, as it's calculated here, wasn't checked against measurement. In r²SCAN+rVV10 a larger supercell with four k-points makes the relaxation energy 46% lower. If the defect's level is nearly degenerate, those four can hide a real Jahn–Teller distortion, and that cell's value may itself be too low. Neither cell's value is known to be right. This capture's own is the first cell's, so it and the distance, Huang–Rhys factor, barrier and emission that go with it can't be trusted. The zero-phonon line doesn't depend on it."], "on DD-RSH-CAM": ["Our DFT code then relaxed the perfect cell and nine of the defect's structures in DD-RSH-CAM, on the same lattice but without dispersion forces. The perfect cell's atoms hardly moved. The valence-band top is the perfect cell's highest level, moved by DD-RSH-CAM's step from its k-point to the true top, and the gap of 1.0 eV is DD-RSH-CAM's by our DFT code. DD-RSH-CAM's share of exact exchange falls from 100% at short range to 7% at long range, which is the inverse of the crystal's electronic permittivity, and is half way between at 0.4 Å.", "At each structure's end our DFT code searched for a lower electronic state, with the net spin free. The atoms were held in that search, so it can miss a state that is lower only once they have moved. For the states that count it found none more than 0.03 eV lower.", "At a charge of −1 the defect was also relaxed from the structure and spin that it has in HSE06, which gave no clearly lower state that it holds tightly.", "With r²SCAN+rVV10, VASP also relaxed the states that are stable or nearly so in a larger supercell, of 128 atoms whose images lie 17.3 Å apart, and corrected them likewise. That changed their energies by −0.04 eV at +2, +0.09 eV at +1, +0.20 eV at 0 and +0.23 eV at −1. In that cell they and the perfect crystal were last relaxed with four k-points in place of one, which by itself changed their energies by up to 0.07 eV. DD-RSH-CAM wasn't run in that cell, and its energies at those charges are given the same changes. A still larger cell might move a level by up to as much again, either way. Any other charge takes the change of the nearest one that was repeated.", "As the Fermi level rises through the gap, the defect's charge goes from +2 to +1, then 0. (+2/+1) lies 0.15 eV above the valence-band top and 0.86 eV below the conduction-band bottom. (+1/0) lies 0.45 eV above the valence-band top and 0.56 eV below the conduction-band bottom. No negative state was found to be stable in the gap (though the crossing (0/−2) lies only 0.02 eV inside the conduction band).", "Counting from the valence-band top, the study from r²SCAN+rVV10's energies, in HSE06's gap of 0.9 eV, has (+2/+1) at 0.16 eV; (+1/0) at 0.51 eV. That puts (+2/+1) 0.72 eV and (+1/0) 0.37 eV below HSE06's conduction-band bottom.", "At a charge of +2, it has 4 Sb at 2.62 Å, where Ga had 4 Sb at 2.64 Å. At a charge of +1, with one unpaired electron and 58% of the atoms' spin on three Sb and one P, it has 4 Sb at 2.61 to 2.67 Å, where Ga had 4 Sb at 2.64 Å. At a charge of 0, it has 4 Sb at 2.62 to 2.71 Å, where Ga had 4 Sb at 2.64 Å.", "At a charge of −2 it can rearrange, but the best such structure that was found misses being stable by 0.04 eV where it comes nearest: it has 3 Sb at 2.47 to 2.93 Å and 2 Ga at 2.93 Å, where Ga had 4 Sb at 2.64 Å (of which 2 Sb are now 3.24 to 4.01 Å away), and lies 2.1 Å off the site.", "The defect's own relaxation in DD-RSH-CAM gained 0.01 eV at +2, 0.01 eV at +1, 0.00 eV at 0, 0.04 eV at −1, 0.03 eV at −2, 0.03 eV at −3 and 0.03 eV at −4.", "At a charge of +1 the defect can capture an electron from the conduction-band bottom, which frees 0.56 eV. The atoms then move, by 3.7 amu^½ Å in mass-weighted distance, and give 0.12 eV to phonons. By the forces that set off that motion, the phonons' mean energy is 18 meV. Any error in DD-RSH-CAM's gap passes into these energies. This hybrid's light, as it's calculated here, wasn't checked against measurement. In r²SCAN+rVV10 a larger supercell with four k-points makes the relaxation energy 54% lower. If the defect's level is nearly degenerate, those four can hide a real Jahn–Teller distortion, and that cell's value may itself be too low. Neither cell's value is known to be right. This capture's own is the first cell's, so it and the distance, Huang–Rhys factor, barrier and emission that go with it can't be trusted. The zero-phonon line doesn't depend on it."]}, "run_times": ["HSE06 single point, with a search for lower states, in our DFT code, 2 runs (54 atoms): 175 to 203 s each on 8 vCPUs (AMD EPYC).", "HSE06 relaxation, with a search for lower states, in our DFT code, 10 runs (54 atoms): 77 to 1,381 s each on 8 vCPUs (AMD EPYC, Intel Xeon).", "HSE06 band edges of the host in our DFT code (2 atoms): 7 s on 16 vCPUs (AMD EPYC).", "DD-RSH-CAM single point, with a search for lower states, in our DFT code, 2 runs (54 atoms): 96 to 216 s each on 8 vCPUs (AMD EPYC).", "DD-RSH-CAM relaxation, with a search for lower states, in our DFT code, 10 runs (54 atoms): 134 to 1,967 s each on 8 vCPUs (AMD EPYC, Intel Xeon).", "DD-RSH-CAM band edges of the host in our DFT code (2 atoms): 6 s on 16 vCPUs (AMD EPYC).", "HSE06 single point of a reference in our DFT code, 2 runs (4 atoms): 9 to 23 s each on 8 vCPUs (AMD EPYC).", "r²SCAN+rVV10 single point, with a search for lower states, in our DFT code, 4 runs (54 atoms): 44 to 165 s each on 8 vCPUs (AMD EPYC, Intel Xeon).", "r²SCAN+rVV10 single point of a reference in our DFT code, 2 runs (4 atoms): 5 to 6 s each on 8 vCPUs (AMD EPYC).", "G₀W₀ of the host in our DFT code (2 atoms): 26 s on 16 vCPUs (Intel Xeon).", "G₀W₀ of a doped supercell in our DFT code, 2 runs (54 atoms): 152 to 165 s each on 16 vCPUs (Intel Xeon)."]}